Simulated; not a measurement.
{"formula": "HfAu4Zn", "space_group": "C2/m", "property": "surface energy and work function", "of": {"face": "(0 0 1)", "terminations": ["Zn, with Au at 1.02 Å beneath it as cut", "Au, with Au at 1.06 Å and Hf at 2.16 Å beneath it as cut"]}, "method": {"name": "r²SCAN on a slab", "program": "dft", "known_error": "In our r²SCAN tests, work functions were 0.2 eV too low on average and up to 0.7 (37 faces of 16 crystals), and five elements' mean surface energies within 21% of measurement; compounds' are untested."}, "notes": ["The surface stress is rough: in our test on one face of a metal, it went from 0.8 to 1.9 N/m with the mesh and the thickness.", "The cut breaks 30.3 Au–Zn (2.71 to 3.06 Å) and 24.2 Au–Au (2.91 to 3.23 Å) bonds per nm², for the two new faces together.", "The slab's two sides differ, so its energy and stress are their means, and any pair of numbers is in the order of the terminations.", "The slab is bare and stoichiometric. A learned potential (PET-OMat) chose its cut and starting positions, from which r²SCAN relaxed it, with its middle held. A reconstruction may have been missed, and no other thickness was tried.", "The values leave out spin–orbit coupling."], "values": {"mean_surface_energy_J_per_m2": 1.12, "work_function_eV": [4.04, 4.53], "mean_tensile_surface_stress_averaged_over_directions_N_per_m": 0.7, "outer_atoms_move_out_from_slab_middle_A": [{"Zn": -0.35}, {"Au": -0.1}]}, "structure": {"cell": {"a": 9.343, "b": 3.536, "c": 6.725, "beta": 109.4}, "sites": [["Hf", "2a", 0, 0, 0], ["Au", "4i", 0.3308, 0, 0.1723], ["Au", "4i", 0.3474, 0, 0.6603], ["Zn", "2c", 0, 0, 0.5]], "relaxed_in": "r²SCAN", "starting_structure": "a calculated one from the Alexandria database", "slab": {"atoms": 12, "thickness_A": 12.7, "surface_cell": {"a": 3.54, "b": 4.99, "gamma": 110.7}}}, "ground_state": {"method": "r²SCAN", "program": "dft", "energy_above_hull_meV_per_atom": 11, "magnetic_order": "none"}, "notes_on_the_results": {"notes": ["Another cut of this face gives 1.04 J/m²."]}, "run_times": {"this_property": ["The learned potential PET-OMat, first guess at the structure, which DFT may not use (6 atoms): 10 s on 4 vCPUs (AMD EPYC).", "The learned potential PET-OMat, screening and relaxations of candidate slabs, 3 runs (at most 112 atoms): from 42 s (1 face) to 3.2 min (15 faces) on 16 vCPUs (AMD EPYC), summing to 4.7 min.", "r²SCAN relaxation in a fixed cell, 4 runs (cell with vacuum): from 22 s (12 atoms, 121 k-points, 4 steps) to 3.7 min (48 atoms, 36 k-points, 7 steps) on 16 vCPUs, summing to 7.9 min.", "r²SCAN single point, 8 runs: from 13 s (6 atoms, 2,816 k-points) to 3.5 min (48 atoms, 64 k-points, cell with vacuum) on 16 vCPUs, summing to 9.1 min.", "Together these used 5.8 vCPU-hours.", "These runs were for 4 cuts of its faces together."]}}